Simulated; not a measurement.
{"formula": "Ni12Pt2Ge7", "space_group": "P-6", "property": "electric field gradients and quadrupole couplings", "method": {"name": "r²SCAN", "program": "our DFT code", "known_error": "These runs use's own PAW data, which differ from the ground state's."}, "notes": ["The gradients are for atoms at rest. Vzz is the tensor's principal value of largest size. A coupling is the size of eQVzz/h, for the isotope's tabulated quadrupole moment Q (Stone, IAEA, INDC(NDS)-0833, 2021). A site's number counts its element's sites in the structure's order.", "Spin–orbit coupling is left out, which can move the gradients at and beside Pt. In our tests it moved some heavy elements' by next to nothing, and Bi's in Bi₂Se₃ by over half."], "caution": "Some of these results are doubtful; see the notes after them.", "values": {"sites": {"Ni1": {"Vzz_1e21_V_per_m2": -3.07, "asymmetry": 0.76, "isotope": "61Ni", "quadrupole_coupling_size_MHz": 12.0, "highest_NQR_line_MHz": 6.57}, "Ni2": {"Vzz_1e21_V_per_m2": 2.71, "asymmetry": 0.86, "isotope": "61Ni", "quadrupole_coupling_size_MHz": 10.6, "highest_NQR_line_MHz": 5.93}, "Ni3": {"Vzz_1e21_V_per_m2": 2.7, "asymmetry": 0.99, "isotope": "61Ni", "quadrupole_coupling_size_MHz": 10.6, "highest_NQR_line_MHz": 6.09}, "Ni4": {"Vzz_1e21_V_per_m2": 1.68, "asymmetry": 0.15, "isotope": "61Ni", "quadrupole_coupling_size_MHz": 6.57, "highest_NQR_line_MHz": 3.3}, "Pt1": {"Vzz_1e21_V_per_m2": -7.77, "asymmetry": 0.0, "Vzz_axis": "along c (towards a neighbouring Pt)"}, "Pt2": {"Vzz_1e21_V_per_m2": -6.09, "asymmetry": 0.0, "Vzz_axis": "along c (towards a neighbouring Pt)"}, "Ge1": {"Vzz_1e21_V_per_m2": 14.1, "asymmetry": 0.0, "isotope": "73Ge", "quadrupole_coupling_size_MHz": 66.6, "highest_NQR_line_MHz": 11.1}, "Ge2": {"Vzz_1e21_V_per_m2": 10.9, "asymmetry": 0.89, "isotope": "73Ge", "quadrupole_coupling_size_MHz": 51.7, "highest_NQR_line_MHz": 8.04}, "Ge3": {"Vzz_1e21_V_per_m2": -11.1, "asymmetry": 0.73, "isotope": "73Ge", "quadrupole_coupling_size_MHz": 52.4, "highest_NQR_line_MHz": 8.35}}}, "structure": {"cell": {"a": 10.087, "c": 2.913}, "sites": [["Ni", "3j", 0.1193, 0.4112, 0], ["Ni", "3j", 0.409, 0.2446, 0], ["Ni", "3k", 0.0479, 0.7908, 0.5], ["Ni", "3k", 0.5145, 0.1007, 0.5], ["Pt", "1a", 0, 0, 0], ["Pt", "1d", "1/3", "2/3", 0.5], ["Ge", "1e", "2/3", "1/3", 0], ["Ge", "3j", 0.0868, 0.624, 0], ["Ge", "3k", 0.2468, 0.0426, 0.5]], "relaxed_in": "r²SCAN", "starting_structure": "a calculated one from the Alexandria database"}, "ground_state": {"method": "r²SCAN", "program": "our DFT code", "energy_above_hull_meV_per_atom": 50, "magnetic_order": "none"}, "notes_on_the_results": {"notes": ["By Löwdin's projections in our DFT code, Pt1's d orbitals hold 9.08 electrons, and dxy + dx²−y² − (dxz + dyz)/2 − dz² is +0.02, with z along the axis of Vzz; Pt2's d orbitals hold 9.07 electrons, and dxy + dx²−y² − (dxz + dyz)/2 − dz² is +0.02, with z along the axis of Vzz. These counts move charge from anions to cations, so they compare only between sites with like neighbours, and to about 0.03 electron. A positive imbalance makes Vzz more positive, but uneven p orbitals, which aren't counted, often outweigh it.", "The gradient at Pt1 and Pt2 is what is left of large parts that cancel.", "The gradient at Ni1, Ni2, Ni3 and Ni4 is less sure than the known error says. In our repeats of gradients over 0.3 × 10²¹ V/m² that passed our other checks, our DFT code's and VASP's sizes differed by over a quarter at 17 of 48 sites of Ni, against 4% of the sites of most other elements.", "At Ni1, Ni2, Ni3, Ni4, Ge1, Ge2 and Ge3, a coarser mesh of k-points may change the gradient by up to a quarter, or by 0.04 × 10²¹ V/m² where it is small.", "We haven't compared a gradient at Pt1 and Pt2 with measurement, so the known error doesn't cover it.", "Where the asymmetry is near 1, Vzz's sign and axis say little."]}, "run_times": {"this_property": ["Our DFT code, r²SCAN single point with electric field gradients (21 atoms, 1,078 k-points): 1.9 min on 16 vCPUs (Intel Xeon).", "Our DFT code, r²SCAN single point with electric field gradients on a coarser k-mesh as a check (21 atoms, 425 k-points): 4.2 min on 4 vCPUs (Intel Xeon).", "Our DFT code, r²SCAN single point (21 atoms, 425 k-points): 59 s on 16 vCPUs (Intel Xeon).", "Together these used 63 vCPU-minutes."]}}